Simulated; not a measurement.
{"formula": "CuSc2InS4", "space_group": "Cmcm", "property": "band gap", "method": {"name": "HSE06, without phonons or spin–orbit coupling, but for the values that name the coupling", "program": "dft", "known_error": "In our tests on 80 compounds of Cu or Ag, HSE06 missed the measured gap by 0.35 eV on average, and was usually too narrow."}, "notes": ["Coordinates of k are in the reciprocal axes of the conventional cell."], "structure": {"cell": {"a": 3.753, "b": 12.985, "c": 13.232}, "sites": [["Cu", "4c", 0, 0.1678, 0.25], ["Sc", "8f", 0, 0.3671, 0.5633], ["In", "4c", 0, 0.8912, 0.25], ["S", "4a", 0, 0, 0], ["S", "4c", 0, 0.5671, 0.25], ["S", "8f", 0, 0.2609, 0.105]], "relaxed_in": "r²SCAN", "starting_structure": "a calculated one from the Alexandria database"}, "values": {"band_gap_eV": 0.75, "gap_type": "indirect", "valence_top_at": "Γ", "conduction_bottom_at": "zone-boundary point k = (0, 1, 0)", "least_direct_gap_eV": 1.07, "least_direct_gap_at": "Γ", "band_gap_with_spin_orbit_eV": 0.75}, "ground_state": {"method": "r²SCAN", "program": "dft", "energy_above_hull_meV_per_atom": 77, "band_gap_eV": 0.28, "magnetic_order": "none"}, "notes_on_the_results": {"notes": ["Spin–orbit coupling doesn't change the gap in r²SCAN on this structure, and so is taken not to change HSE06's."]}, "run_times": {"this_property": ["HSE06 single point with band energies (16 atoms, 54 k-points, bands at 2 k-points): 31 s on 16 vCPUs (AMD EPYC).", "HSE06 single point (16 atoms, 54 k-points): 28 s on 16 vCPUs (AMD EPYC).", "r²SCAN+SOC single point with band energies (16 atoms, 48 k-points, with a search for the band edges over many further k-points): 19 s on 16 vCPUs (AMD EPYC).", "Together these used 21 vCPU-minutes.", "Of these, the runs added for a study of the band edges with spin–orbit coupling (methods run: r²SCAN+SOC) used 5.1 vCPU-minutes.", "A calculation may also rest on runs that weren't added for it."]}}